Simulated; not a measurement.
{"formula": "Si2BAs", "space_group": "I-42d", "property": "band gap", "method": {"name": "HSE06, without phonons or spin–orbit coupling, but for the values that name the coupling", "program": "dft"}, "notes": ["The change that spin–orbit coupling makes to the gap is from HSE06 made self-consistent with it.", "In our tests on 16 gaps under 4 eV, HSE06 with the coupling was 0.2 eV narrower than measured on average, and it can be 1 eV narrower in an ionic crystal."], "structure": {"cell": {"a": 5.085, "c": 10.044}, "sites": [["Si", "8d", 0.188, 0.25, 0.125], ["B", "4a", 0, 0, 0], ["As", "4b", 0, 0, 0.5]], "relaxed_in": "r²SCAN", "starting_structure": "a calculated one from the Alexandria database"}, "values": {"band_gap_eV": 0.63, "gap_type": "direct", "valence_top_at": "Γ", "conduction_bottom_at": "Γ", "least_direct_gap_eV": 0.63, "band_gap_with_spin_orbit_eV": 0.58, "least_direct_gap_with_spin_orbit_eV": 0.58}, "ground_state": {"method": "r²SCAN", "program": "dft", "energy_above_hull_meV_per_atom": 20, "band_gap_eV": 0.27, "magnetic_order": "none"}, "notes_on_the_results": {"on_the_method": {"known_error": "In our tests on 27 semiconductors to which it gave under 1 eV, HSE06 missed the measured gap by 0.2 eV on average."}}, "run_times": {"this_property": ["HSE06 single point with band energies, 2 runs (8 atoms, 147 k-points, bands at 3 k-points): 4.5 min each on 16 vCPUs (AMD EPYC).", "r²SCAN+SOC single point with band energies (8 atoms, 5×5×5 k-mesh, with a search for the band edges over many further k-points): 22 s on 16 vCPUs (AMD EPYC).", "HSE06+SOC single point (8 atoms, 147 k-points): 38 min on 16 vCPUs (AMD EPYC).", "HSE06+SOC single point with band energies (8 atoms, 147 k-points, bands at 3 k-points): 38 min on 16 vCPUs (AMD EPYC).", "Together these used 23 vCPU-hours."]}}